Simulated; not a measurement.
{"formula": "BaPd5Ag7", "space_group": "Imm2", "property": "orbital make-up of the electronic states", "method": {"name": "r²SCAN, with Löwdin's projections of the states", "program": "our DFT code", "known_error": "In our tests on 61 crystals, our DFT code and VASP agreed within 0.05 eV on a centre and 1 point on a share nine times in ten, but another choice of orbitals often changes a share by 10 to 60% of itself, and typically moves a centre by 0.1 eV, or by 0.3 for an early metal's d and 0.7 for a metal's p."}, "notes": ["Our DFT code projects the states on free atoms' orbitals, made orthogonal by Löwdin's method, and our own script averages over energy, so counts and shares are approximate.", "A shell's centre is the mean energy of the middle 80% of its filled states, over all its element's atoms, and its marks are the means around their 10% and 90% points. Its count includes its share of the bonds, so a formally empty shell has one too.", "Energies are from the Fermi level, and states are counted down to −12 eV, or −17 for Ba 5p. A shell may have gaps between its marks, so its centre is a mean and needn't be a level. Weight in a distant band can pull a mark far out, and the centre too.", "Densities of states are of both spins, and are converged to about 5%, except beside narrow peaks and in dips. Those at the Fermi level are averaged over about 0.1 eV, so beside a steep edge they take in its tail.", "The empty d shell of Ba is projected on for the shares, and not for the counts.", "The d shell of Ba is wide enough to take in part of the neighbours' states, so its weight at the Fermi level can be too high.", "These states are calculated without spin–orbit coupling, which would split Ba 5p."], "caution": "Some of these results are doubtful; see the notes after them.", "values": {"filled_shells": {"Ba 5p": {"electrons_per_atom": 6.0, "centre_eV": -13.4, "lower_mark_eV": -13.4, "upper_mark_eV": -12.7}, "Pd 4d": {"electrons_per_atom": 9.5, "centre_eV": -2.28, "lower_mark_eV": -4.6, "upper_mark_eV": -0.9}, "Ag 4d": {"electrons_per_atom": 9.9, "centre_eV": -4.55, "lower_mark_eV": -5.5, "upper_mark_eV": -2.9}}, "states_at_the_fermi_level_per_eV_per_atom": 0.3, "mean_states_per_eV_per_atom_in_ranges_from_the_fermi_level": {"−1.5 to 0 eV": 0.84, "−0.3 to 0 eV": 0.34, "0 to 0.3 eV": 0.29, "0 to 1.5 eV": 0.31}, "shares_at_the_fermi_level_percent": {"Pd 4d": 47, "Ag 4d": 7, "Ba 5d": 5, "the rest": 41}, "states_at_the_fermi_level_per_eV_per_atom_of_its_element": {"Ba 5d": 0.21, "Pd 4d": 0.37, "Ag 4d": 0.038}}, "structure": {"cell": {"a": 5.433, "b": 9.408, "c": 9.387}, "sites": [["Ba", "2a", 0, 0, 0], ["Pd", "2b", 0, 0.5, 0.2783], ["Pd", "8e", 0.2498, 0.2492, 0.757], ["Ag", "2a", 0, 0, 0.3558], ["Ag", "2a", 0, 0, 0.6539], ["Ag", "2b", 0, 0.5, 0.7354], ["Ag", "4d", 0, 0.2748, 0.5063], ["Ag", "4d", 0, 0.3534, 0.0094]], "relaxed_in": "r²SCAN", "starting_structure": "a calculated one from the Alexandria database"}, "ground_state": {"method": "r²SCAN", "program": "our DFT code", "energy_above_hull_meV_per_atom": 25, "magnetic_order": "none"}, "notes_on_the_results": {"notes": ["Within 1.5 eV of the Fermi level the density of states, per eV and atom and averaged over about 0.1 eV, is highest (1.69) at the lower end of that range. Within 1.5 eV of the Fermi level it is lowest (0.28) at the upper end of that range.", "The rest of the states lies in shells that aren't named, such as most elements' outer s, or in no orbital, as between the atoms. At the Fermi level it is so large that the named shells are a poor description. Most metals' empty p shells aren't projected on, so their neighbours' counts and shares take in part of that weight."]}, "run_times": {"this_property": ["Our DFT code, r²SCAN single point with density of states, 2 runs (13 atoms, 8×8×8 k-mesh, 14×14×14 k-mesh for the density of states): 1.9 to 2.1 min each on 16 vCPUs (AMD EPYC).", "Of these, the runs added for the analysis of the shells (methods run: r²SCAN) used 33 vCPU-minutes.", "Of these, the runs added for the analysis of the Fermi level (methods run: r²SCAN) used 30 vCPU-minutes.", "A calculation may also rest on runs that weren't added for it."]}}